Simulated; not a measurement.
{"formula": "Sr2CaPbBr8", "space_group": "P2/m", "property": "refractive index and optical absorption", "method": {"name": "r²SCAN+rVV10 by independent particles, moved to HSE06's gap, without excitons, local fields, phonons or spin–orbit coupling", "program": "dft", "known_error": "In our tests on 54 crystals with direct gaps over 1.2 eV, it missed the refractive index measured below the gap by 3% on average, while Abbe numbers were about a quarter too high, and absorption near the edge was often only half the measured."}, "notes": ["If p, d or f levels of Pb form a band edge, spin–orbit coupling mixes them, which can brighten a weak or forbidden transition, though not one that parity forbids, and can shrink the spread between polarisations.", "The onsets share the error of HSE06's gap. In our tests on ten halides of Tl or Pb, HSE06 without spin–orbit coupling missed the measured gap by 0.3 eV on average, either way.", "In our tests on five halides of Tl or Pb, HSE06's gap with the coupling was 0.4 to 1.0 eV narrower than the measured one.", "Coordinates of k are in the reciprocal axes of the conventional cell.", "The remaining notes are on the crystal's structure and ground state.", "Without spin–orbit coupling, the gap in r²SCAN+rVV10 of a halide of Tl or Pb is typically about 10% too narrow.", "With spin–orbit coupling a gap in r²SCAN+rVV10 is usually too narrow, so it needn't be nearer the real one than the gap without."], "caution": "Some of these results are doubtful; see the notes after them.", "values": {"refractive_index_at_long_wavelengths": 1.85, "electronic_permittivity": 3.42, "refractive_index_at_589_nm": 1.9, "refractive_index_at_589_nm_by_polarisation": {"at 43° from a": 1.87, "at 43° from c": 1.9, "along b": 1.93}, "birefringence_at_long_wavelengths": 0.053, "birefringence_at_589_nm": 0.06, "abbe_number": 24, "onset_of_direct_absorption_at_1_per_μm_eV": 4.84, "onset_above_band_gap_eV": 0.26, "onset_of_direct_absorption_at_10_per_μm_eV": 4.96, "direct_absorption_at_589_nm_per_μm": 0, "efficiency_of_an_ideal_solar_cell_0.5_μm_thick_by_direct_absorption_percent": 0.0}, "structure": {"cell": {"a": 6.725, "b": 9.02, "c": 7.035, "beta": 90.22}, "sites": [["Sr", "2i", 0, 0.2464, 0], ["Ca", "1g", 0.5, 0, 0.5], ["Pb", "1h", 0.5, 0.5, 0.5], ["Br", "2m", 0.2568, 0, 0.159], ["Br", "2n", 0.2522, 0.5, 0.1441], ["Br", "4o", 0.257, 0.2401, 0.6447]], "relaxed_in": "r²SCAN+rVV10", "starting_structure": "a calculated one from the Alexandria database"}, "ground_state": {"method": "r²SCAN+rVV10", "program": "dft", "energy_above_hull_meV_per_atom": 42, "magnetic_order": "none"}, "notes_on_the_results": {"notes": ["Every transition is moved up by 0.52 eV, which makes the least direct gap 4.84 eV, as in HSE06. The band gap in HSE06 is 4.58 eV, and without phonons nothing is absorbed between the two.", "The transition across r²SCAN+rVV10's least direct gap, at the zone-boundary point k = (0.5, 0, 0), is weak: its Kane energy 2|p|²/m is 0.60 eV, as a mean over polarisations. The first transition at that point whose mean Kane energy is 1 eV or more lies 0.34 eV higher.", "Some polarisation reaches 1 per μm at 4.84 eV, and at 5.10 eV all of them do, a spread of 0.26 eV. The first polarisation lies at 21° from a and the last along b, 90° apart.", "Up to 12 eV, the mean ε₂, smoothed by 0.1 eV, has peaks of 3.4 at 5.4 eV, 4.2 at 6.5 eV, 3.9 at 7.0 eV and 3.6 at 9.4 eV.", "Spin–orbit coupling, which is left out, narrows the least direct gap by 0.91 eV, and may move the onsets by as much."]}, "run_times": {"this_property": ["HSE06 single point with band energies (12 atoms, 12 k-points, bands at 7 k-points): 24 s on 16 vCPUs (Intel Xeon).", "r²SCAN+rVV10 single point with independent-particle optics (12 atoms, 36 k-points, 18-point k-mesh for the optics, 138 bands, k·p interpolation between the k-points): 1.8 min on 4 vCPUs (Intel Xeon).", "r²SCAN+rVV10 single point with independent-particle optics (12 atoms, 36 k-points, 1 k-point for the optics, 49 empty bands): 46 s on 4 vCPUs (Intel Xeon).", "Together these used 16 vCPU-minutes."]}}